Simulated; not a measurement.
{"material": "amorphous Si₅₄Al₂₃Zr₂₃ oxynitride with 9% N", "family": "silicate glasses and oxynitrides", "design": {"base": "Si", "second": "Zr", "second_percent": 23, "third": "Al", "third_percent": 23, "fourth": null, "fourth_percent": 0, "nitrogen": 9}, "nominal_atomic_percent": {"Al": 8.2, "N": 5.79, "O": 58.54, "Si": 19.26, "Zr": 8.2}, "method": "One cell of this glass, which learned potentials quenched from the melt and DFT then relaxed. One cell's values scatter about the glass's. Springs kept the hot anions from pairing. So fast a quench leaves more disorder than a real glass has, and the composition may really crystallise or unmix. VASP then calculated the cells in r²SCAN+rVV10 at one k-point, without spin. A cell counts as relaxed if no force is over 0.15 eV/Å. A learned potential proposes how the ions follow a strain or a field, and directions in which it slides are pinned. That can leave one cell's modulus a fifth too high. The moduli are Voigt's averages, an upper bound. Neighbours are counted within 1.32 times the cation's usual distance to its three nearest anions, and their means are over the cations. The mean bond length averages each kind of bond's median. The formation energy is from the elements' crystals and molecules, whose runs had their own cutoff and k-meshes, with no correction. The electrons' responses are plain r²SCAN's. The spectrum is of independent electrons on a finer mesh, with the empty bands raised by HSE06's shift. Tauc's line is fitted where α is 30,000 to 200,000 per cm, and no gap is given where it ends well below the cells' lowest transitions. The index is at 633 nm, from ε∞ in a finite field, with that spectrum's dispersion.", "check_against_measurements": {"summary": "Against measurements on dense films and bulk glasses of oxides and oxynitrides, this method's mean error, and its root-mean-square error in a change, were: density 1% low and 5% (45 cases); Young's modulus 18% low and 21% (29 cases); index 1% high and 3% (34 cases); dielectric constant κ 3% low and 37% (76 cases); Tauc gap 13% low and 23% (31 cases, and 1 with no value). Over amorphous materials of all sorts, they were 1% high and 2% for 50 bond lengths, and 1% high and 13% for 53 coordination numbers. No formation energy or thermal conductivity was compared.", "properties": {"density": {"bar": "met", "least_change_taken_as_resolved": "12%"}, "Young's modulus": {"bar": "missed, with an error in a change of 21% (23% among films), against a bar of 11% and 64% for predicting no change", "least_change_taken_as_resolved": "26%"}, "refractive index": {"bar": "missed, with an error in a change of 4.1% among films, against a bar of 3.5% and 19% for predicting no change", "least_change_taken_as_resolved": "7%"}, "dielectric constant κ": {"bar": "missed, with an error in a change of 37% (45% among films), against a bar of 15% and 90% for predicting no change", "least_change_taken_as_resolved": "45%"}, "Tauc gap": {"bar": "missed, with an error in a change of 23%, against a bar of 9% and 39% for predicting no change", "least_change_taken_as_resolved": "26%"}, "mean bond length": {"bar": "missed, with an error in a change of 2.7% among films, against a bar of 2% and 22% for predicting no change", "least_change_taken_as_resolved": "4%"}, "mean coordination number": {"bar": "missed, with an error in a change of 13% (15% among films), against a bar of 10% and 69% for predicting no change", "least_change_taken_as_resolved": "17%"}}}, "atoms_in_the_cell": {"Al": 8, "N": 6, "O": 57, "Si": 19, "Zr": 8}, "density_g_per_cm3": 3.202, "youngs_modulus_gpa": 91.949, "mean_coordination": 4.371, "mean_bond_length_angstrom": 1.794, "formation_energy_ev_per_atom": -2.935, "static_dielectric_constant": 7.464, "refractive_index": 1.731, "tauc_gap_ev": 4.543, "bulk_modulus_gpa": 62.538, "shear_modulus_gpa": 36.634, "electronic_dielectric_constant": 2.931, "hse06_gap_between_levels_at_gamma_ev": 5.059, "failures": [], "structure_from_the_learned_potential": {"cubic_cell_side_angstrom": 10.895, "positions_angstrom": {"Al": [[5.738, 10.018, 5.022], [3.234, 3.448, 5.798], [8.557, 3.724, 0.724], [5.856, 4.013, 4.632], [1.16, 7.414, 2.793], [0.089, 3.468, 3.125], [1.215, 5.464, 1.026], [7.377, 3.315, 8.658]], "N": [[5.3, 5.351, 3.457], [0.633, 1.134, 6.981], [8.653, 6.798, 3.261], [1.539, 10.829, 4.443], [10.677, 9.471, 7.806], [6.137, 4.318, 9.68]], "O": [[4.89, 10.365, 9.405], [5.046, 3.268, 6.168], [2.865, 1.133, 10.101], [9.786, 2.83, 1.763], [6.96, 5.23, 5.383], [4.157, 1.575, 8.038], [4.491, 10.071, 3.775], [8.851, 8.051, 0.802], [4.429, 6.329, 6.99], [8.519, 8.592, 5.982], [5.877, 8.038, 2.371], [1.38, 4.058, 2.081], [3.872, 3.096, 3.94], [0.352, 7.033, 4.282], [7.355, 6.513, 7.668], [4.38, 4.011, 0.941], [2.629, 1.177, 2.09], [6.674, 1.943, 7.85], [10.076, 4.678, 3.885], [9.288, 0.917, 8.426], [3.645, 9.673, 0.829], [9.272, 0.166, 5.95], [2.709, 1.774, 5.624], [9.418, 0.838, 0.111], [6.867, 9.761, 0.453], [0.753, 10.37, 10.195], [1.15, 7.86, 9.642], [6.915, 3.067, 1.226], [5.372, 1.852, 10.494], [10.869, 0.409, 2.19], [4.333, 7.705, 9.314], [2.539, 9.639, 8.452], [10.221, 6.421, 8.568], [8.147, 0.995, 2.409], [5.689, 8.135, 5.198], [0.434, 2.373, 4.411], [8.759, 5.378, 0.871], [9.902, 9.631, 3.892], [6.72, 7.188, 10.495], [8.637, 2.996, 9.957], [10.875, 6.641, 1.609], [1.769, 6.222, 7.658], [1.21, 9.14, 2.395], [1.245, 5.34, 10.204], [5.502, 1.025, 2.369], [5.343, 0.652, 5.813], [2.493, 3.601, 7.443], [9.327, 6.137, 5.949], [0.301, 2.399, 9.611], [4.702, 9.09, 7.168], [8.206, 8.829, 9.215], [2.711, 5.05, 5.272], [7.311, 10.14, 4.326], [2.431, 6.386, 2.075], [6.832, 2.789, 3.886], [2.966, 7.631, 5.644], [8.287, 4.086, 7.421]], "Si": [[1.134, 1.283, 5.369], [0.866, 6.377, 9.027], [0.426, 10.204, 3.393], [9.857, 6.183, 4.355], [1.004, 9.334, 8.982], [9.553, 1.174, 1.66], [8.736, 9.846, 5.01], [5.594, 3.399, 0.095], [2.757, 6.176, 6.417], [8.009, 5.396, 6.595], [4.392, 0.989, 9.569], [4.481, 7.807, 6.213], [9.206, 6.721, 1.646], [7.656, 8.522, 10.698], [6.813, 1.923, 2.568], [10.187, 0.147, 7.297], [9.742, 1.745, 9.707], [5.399, 1.815, 6.926], [4.067, 9.153, 8.697]], "Zr": [[5.379, 9.819, 1.768], [3.601, 4.69, 2.667], [9.189, 7.945, 7.759], [1.849, 2.074, 8.37], [5.825, 6.311, 9.054], [2.026, 10.717, 0.802], [6.596, 6.877, 3.73], [3.509, 0.966, 3.794]]}}, "structure_relaxed_by_dft": {"cubic_cell_side_angstrom": 10.868, "positions_angstrom": {"Al": [[5.729, 9.995, 4.995], [3.264, 3.46, 5.832], [8.537, 3.724, 0.707], [5.793, 3.981, 4.58], [1.162, 7.396, 2.777], [0.078, 3.455, 3.109], [1.218, 5.447, 1.007], [7.372, 3.285, 8.634]], "N": [[5.298, 5.355, 3.388], [0.65, 1.145, 6.978], [8.647, 6.794, 3.237], [1.554, 10.805, 4.442], [10.651, 9.432, 7.756], [6.149, 4.291, 9.672]], "O": [[4.873, 10.303, 9.419], [5.065, 3.264, 6.2], [2.863, 1.127, 10.091], [9.761, 2.828, 1.75], [6.888, 5.222, 5.356], [4.156, 1.537, 8.02], [4.478, 10.046, 3.758], [8.842, 8.058, 0.778], [4.391, 6.297, 6.963], [8.466, 8.571, 5.937], [5.899, 8.029, 2.363], [1.367, 4.047, 2.069], [4.001, 3.117, 3.972], [0.36, 7.018, 4.277], [7.297, 6.492, 7.644], [4.358, 3.963, 0.939], [2.654, 1.227, 2.089], [6.679, 1.891, 7.857], [10.055, 4.664, 3.884], [9.27, 0.901, 8.407], [3.604, 9.653, 0.838], [9.256, 0.173, 5.923], [2.698, 1.82, 5.586], [9.384, 0.812, 0.121], [6.855, 9.777, 0.451], [0.736, 10.363, 10.162], [1.119, 7.836, 9.624], [6.913, 3.049, 1.236], [5.375, 1.822, 10.476], [0.003, 0.417, 2.181], [4.258, 7.636, 9.332], [2.523, 9.607, 8.433], [10.148, 6.391, 8.557], [8.15, 0.982, 2.434], [5.655, 8.128, 5.185], [0.408, 2.346, 4.378], [8.734, 5.38, 0.84], [9.879, 9.612, 3.864], [6.697, 7.202, 10.451], [8.628, 2.978, 9.932], [10.859, 6.631, 1.591], [1.707, 6.225, 7.61], [1.218, 9.117, 2.387], [1.246, 5.312, 10.158], [5.503, 1.027, 2.377], [5.326, 0.647, 5.791], [2.542, 3.629, 7.477], [9.268, 6.126, 5.925], [0.314, 2.374, 9.622], [4.707, 9.034, 7.203], [8.172, 8.845, 9.161], [2.693, 5.029, 5.248], [7.288, 10.13, 4.283], [2.436, 6.371, 2.057], [6.854, 2.786, 3.9], [2.943, 7.632, 5.63], [8.241, 4.06, 7.375]], "Si": [[1.133, 1.289, 5.356], [0.828, 6.359, 8.998], [0.442, 10.177, 3.391], [9.831, 6.173, 4.34], [0.983, 9.311, 8.958], [9.54, 1.168, 1.663], [8.71, 9.834, 4.977], [5.592, 3.367, 0.105], [2.718, 6.166, 6.391], [7.945, 5.379, 6.564], [4.389, 0.96, 9.557], [4.462, 7.789, 6.21], [9.187, 6.722, 1.62], [7.64, 8.535, 10.655], [6.82, 1.917, 2.583], [10.173, 0.145, 7.27], [9.723, 1.719, 9.693], [5.407, 1.798, 6.921], [4.033, 9.096, 8.716]], "Zr": [[5.359, 9.796, 1.756], [3.597, 4.681, 2.656], [9.142, 7.923, 7.721], [1.863, 2.083, 8.369], [5.785, 6.276, 9.051], [2.001, 10.725, 0.817], [6.59, 6.863, 3.737], [3.528, 0.981, 3.791]]}}, "run_times": ["melt and quench on the learned potential PET-MAD-S 1.6 (with VASP's single points, to correct its pressure), 6 runs (98 to 104 atoms): 5,501 to 5,836 s each on 4 vCPUs (AMD EPYC).", "r²SCAN+rVV10 relaxation in VASP, 6 runs (98 to 104 atoms): 356 to 643 s each on 16 vCPUs (AMD EPYC, Intel Xeon).", "r²SCAN response to a field in VASP, 4 runs (98 to 101 atoms): 844 to 1,912 s each on 16 vCPUs (AMD EPYC, Intel Xeon).", "r²SCAN response to a field in VASP (again, by damped steps, as the Born charges had missed their sum rule), 2 runs (98 to 101 atoms): 1,842 to 2,922 s each on 16 vCPUs (AMD EPYC).", "r²SCAN+rVV10 force constants in VASP, 4 runs (98 to 101 atoms): 401 to 622 s each on 16 vCPUs (AMD EPYC, Intel Xeon).", "r²SCAN+rVV10 elastic constants in VASP, 6 runs (98 to 104 atoms): 624 to 1,229 s each on 16 vCPUs (AMD EPYC, Intel Xeon).", "HSE06 levels in VASP, 4 runs (98 to 101 atoms): 142 to 202 s each on 16 vCPUs (AMD EPYC, Intel Xeon).", "r²SCAN optical spectrum in VASP, 4 runs (98 to 101 atoms): 454 to 698 s each on 16 vCPUs (AMD EPYC, Intel Xeon)."]}